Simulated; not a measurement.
{"formula": "NaTiSi2O6", "space_group": "P-1", "property": "orbital make-up of the electronic states", "method": {"name": "r²SCAN+U (U = 1.4 eV on Ti), with Löwdin's projections of the states", "program": "our DFT code", "known_error": "In our tests on eleven compounds of Cr to Ni, VASP's U, which acts on other orbitals than our DFT code's, gave the d states 1 to 9 points more of the valence edge, in one made the lowest empty state another band's, and moved the d states' centre up by up to 0.4 eV and the anion's p down by up to 0.6 in the five where those were compared, while another choice of orbitals often changes a share by 10 to 60% of itself."}, "notes": ["Our DFT code projects the states on free atoms' orbitals, made orthogonal by Löwdin's method, and our own script averages over energy, so counts and shares are approximate.", "A shell's centre is the mean energy of the middle 80% of its filled states, over all its element's atoms, and its marks are the means around their 10% and 90% points. Its count includes its share of the bonds, so a formally empty shell has one too.", "What a shell has below the lowest energy that is counted, as in the 2s bands of N, O and F, is left out, so its count can be short.", "Energies are from the valence-band top, and states are counted down to −12 eV. A shell may have gaps between its marks, so its centre is a mean and needn't be a level. Weight in a distant band can pull a mark far out, and the centre too.", "The U lowers the filled states of the shell that it acts on and raises the empty ones, so these figures depend on its size.", "The shares of the highest filled and the lowest empty state are means over any states that are degenerate with them. Those within 0.3 eV can differ, since a flatter band nearby can outweigh that state.", "The rest of the states lies in shells that aren't named, such as most elements' outer s, or in no orbital, as between the atoms. Most metals' empty p shells aren't projected on, so their neighbours' counts and shares take in part of that weight.", "The remaining notes are on the crystal's structure and ground state.", "r²SCAN+U can choose the wrong magnetic order, or give one to a crystal that really has none.", "A U can give moments to a compound with one d electron that really has none, as it does the metal SrVO₃, and VO₂, whose ions really pair.", "With a U, an order of the d orbitals can distort a crystal far more than it really does."], "caution": "The crystal's structure or ground state is in some doubt; see the notes after the results.", "structure": {"cell": {"a": 5.322, "b": 6.534, "c": 6.663, "alpha": 84.91, "beta": 77.48, "gamma": 77.77}, "sites": [["Na", "2i", 0.243, 0.1974, 0.2981], ["Ti", "2i", 0.255, 0.599, 0.9033], ["Si", "2i", 0.2419, 0.1219, 0.7941], ["Si", "2i", 0.2569, 0.7004, 0.3839], ["O", "2i", 0.0161, 0.1408, 0.657], ["O", "2i", 0.1505, 0.3048, 0.9605], ["O", "2i", 0.1909, 0.6086, 0.6141], ["O", "2i", 0.3022, 0.8866, 0.8898], ["O", "2i", 0.3546, 0.5355, 0.2002], ["O", "2i", 0.481, 0.8455, 0.3598]], "relaxed_in": "r²SCAN+U (U = 1.4 eV on Ti)", "starting_structure": "a measured one from the Crystallography Open Database"}, "values": {"filled_shells": {"Ti 3d": {"electrons_per_atom": 2.1, "centre_eV": -3.29, "lower_mark_eV": -7.3, "upper_mark_eV": 0.0}, "Si 3p": {"electrons_per_atom": 0.9, "centre_eV": -7.13, "lower_mark_eV": -9.4, "upper_mark_eV": -4.6}, "O 2p": {"electrons_per_atom": 5.2, "centre_eV": -5.32, "lower_mark_eV": -8.5, "upper_mark_eV": -3.4}}, "shares_within_0.3_eV_of_the_valence_band_top_percent": {"Ti 3d": 83, "O 2p": 14, "Si 3p": 1, "the rest": 2}, "shares_within_0.3_eV_of_the_conduction_band_bottom_percent": {"Ti 3d": 87, "O 2p": 8, "Si 3p": 2, "the rest": 3}, "shares_of_the_highest_filled_state_percent": {"Ti 3d": 83, "O 2p": 14, "Si 3p": 1, "the rest": 2}, "shares_of_the_lowest_empty_state_percent": {"Ti 3d": 87, "O 2p": 8, "Si 3p": 2, "the rest": 3}}, "ground_state": {"method": "r²SCAN+U", "program": "our DFT code", "energy_above_hull_meV_per_atom": 0, "magnetic_order": "antiferromagnetic"}, "notes_on_the_results": {"notes": ["The remaining notes are on the crystal's structure and ground state.", "The crystal's relaxation began in space group C2/c with 20 atoms in the primitive cell, and didn't keep that symmetry.", "The electrons with a U may settle in several states, and this is the lowest that a search found in this cell."]}, "run_times": {"this_property": ["Our DFT code, r²SCAN+U single point with density of states (40 atoms, 48 k-points, 486-point k-mesh for the density of states, spin-polarised): 2.3 min on 16 vCPUs (AMD EPYC)."]}}